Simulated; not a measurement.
{"formula": "CuSn(BO3)2", "space_group": "P-1", "property": "a calculation that gave no result", "of": {"calculation": "magnetocrystalline anisotropy", "settings": {"functional": "r2SCAN", "self-consistent": false}}, "method": {"name": "magnetocrystalline anisotropy, for the crystal as relaxed in r²SCAN+U (U = 3 eV on Cu)", "program": "dft"}, "notes": ["The remaining notes are on the crystal's structure and ground state.", "In our tests on ten oxides and oxychlorides of divalent Cu, the gap in r²SCAN with a U missed measured ones by 0.4 eV on average, and was from 1.0 too narrow to 0.4 too wide.", "r²SCAN+U can choose the wrong magnetic order, or give one to a crystal that really has none."], "structure": {"cell": {"a": 4.665, "b": 4.695, "c": 5.516, "alpha": 89.06, "beta": 67.22, "gamma": 62.21}, "sites": [["Cu", "1a", 0, 0, 0], ["Sn", "1g", 0, 0.5, 0.5], ["B", "2i", 0.4792, 0.7734, 0.2542], ["O", "2i", 0.1997, 0.0602, 0.2468], ["O", "2i", 0.2212, 0.2301, 0.7488], ["O", "2i", 0.4621, 0.4919, 0.2674]], "relaxed_in": "r²SCAN+U (U = 3 eV on Cu)", "starting_structure": "a calculated one from the Alexandria database"}, "ground_state": {"method": "r²SCAN+U", "program": "dft", "energy_above_hull_meV_per_atom": 42, "magnetic_order": "antiferromagnetic"}, "notes_on_the_results": {"notes": ["The anisotropy is not settled, since second variation couldn't be solved, and self-consistent runs alone aren't made for an order of so low a symmetry. The finest k-mesh has 60 points, with a smearing of 0.05 eV."]}, "run_times": {"this_calculation": ["r²SCAN single point with force-theorem magnetic anisotropy, stopped by an error (20 atoms, 60 k-points, spin-polarised): 33 s on 16 vCPUs (AMD EPYC).", "r²SCAN single point (20 atoms, 60 k-points, spin-polarised): 19 s on 16 vCPUs (AMD EPYC).", "pymatgen, Ewald sums of magnetic dipoles: 2 s on 4 vCPUs (AMD EPYC).", "Together these used 14 vCPU-minutes."]}}